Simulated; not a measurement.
{"material": "amorphous SiO₂/largely crystalline HfO₂ with an oxide layer of 50% Ce and 50% Dy", "family": "dipole layers between amorphous silica and largely crystalline hafnia", "design": {"dopant": "Ce", "codopant": "Dy", "share": 50}, "added_cations_1e14_per_cm2": {"Ce": 3.63, "Dy": 3.63}, "method": "Learned potentials made this structure. NEP89 quenched the two films, and PET-MAD relaxed them, and then, with every mass set to 25 u, melted the middle of the stack at 5000 K, held it at 3200 K for 4.5 ps, cooled it to 1400 K in 9 ps and then to 100 K, and relaxed it. r²SCAN in our DFT code at 500 eV (PAW, Γ point, dipole correction) then relaxed it for up to 12 steps, towards 0.12 eV/Å. Atoms tagged 0 stayed where the potentials put them, and those tagged 2 moved as one body. The undoped stacks' and crystalline oxides' values were calculated beforehand in our DFT code, with the same PAW files. A threshold shift is the vacuum step of a blank, which is the same stack with a layer of HfO₂, less this stack's. The learned potential is poor for open 4f shells, so it melted Y in place of Dy, and only the DFT relaxation tells the two apart. There Dy is trivalent, with its 4f electrons held in the core, so their levels are left out of the gap.", "check_against_measurements": "This method missed its check: for six elements, differences between mean shifts were 0.32 V off, where 0.25 was allowed and predicting no change gives 0.44. That supports a large change's direction, and not its size. The other quantities are unchecked. No measured shift was compared for Ce. Measured with Dy alone, in other stacks: about −0.25 V from a 1 nm cap, of which an unknown share reached the interface (Van Elshocht et al., Journal of Vacuum Science and Technology B 27, 209, 2009).", "limits": "There is no silicon channel, gate metal or fixed charge, and the layer was put at the interface by hand. The potentials have no explicit long-range electrostatics. PET-MAD's energies favour large dipoles more than r²SCAN's do, so it probably exaggerates differences between layers. The slab's free faces can set its gap. The melt's height is fixed by an assumed volume for each oxide, which the added thickness mostly repeats.", "note": "This is one small glass. Its step scatters from glass to glass by 0.6 to 1.2 V, depending on the layer, so only the mean of many is a prediction. A state's shares are as our DFT code divides it among the atoms, and another division would give other shares.", "caution": "Some of these results are doubtful; see the notes after them.", "zero_of_the_shifts": "The blank only adds HfO₂ to HfO₂, which should shift nothing, yet its vacuum step lies 0.26 ± 0.05 V from that of the stack with no layer, for an unknown cause. So the zero of these shifts is unsure by about that much, and those from the blank were mostly more negative than the measured ones.", "threshold_shift_of_all_cells_V": {"mean": -0.493, "standard_error": 0.064, "cells": 121, "mean_from_the_stack_with_no_layer": -0.224}, "r2SCAN": {"vacuum_step_hafnia_less_silica_eV": -0.599, "slab_gap_eV": 0.972, "highest_filled_state_shares": {"O": 0.95, "Si": 0.0, "Hf": 0.04, "Ce": 0.0, "Dy": 0.0}, "lowest_empty_state_shares": {"O": 0.03, "Si": 0.0, "Hf": 0.0, "Ce": 0.97, "Dy": 0.0}, "threshold_shift_V": -1.027, "largest_force_left_eV_per_angstrom": 0.045, "dopants": {"Ce": {"effective_coordination_number": 4.31, "oxygen_bond_angstrom": 2.203, "share_of_its_oxygens_on_Si": 0.84, "share_of_its_oxygens_on_Hf": 0.0}, "Dy": {"effective_coordination_number": 5.73, "oxygen_bond_angstrom": 2.273, "share_of_its_oxygens_on_Si": 0.52, "share_of_its_oxygens_on_Hf": 0.48}}, "Si_O_Si_bridges": 36, "oxygens_on_one_Si": 25, "O_O_bonds": 0}, "structure_from_the_learned_potentials": {"cell_angstrom": [10.5, 10.5, 30.0], "elements": "O Si O O O O O O O O O O O Si Si Si O O Si Si O O O O Si Si O Si Si O Si O Si O O O O Si O Si Si O O O Si O O O O O Si O O O O O O O Si O Si O Si O O Si Si Si Si O O O O Hf O O O Hf O O O Hf O O Hf O O Hf Hf O O Hf O O O O Hf O O O O Hf Hf O Hf O Hf Hf O Hf O O O Hf O O Hf O O Hf O O O Hf Hf O Hf O O O O Hf Hf O O Hf O O O O O Hf O O O O O O Ce O O Dy Ce O O Ce Dy Dy O O O O Ce O O Dy", "tags": "1001100011101111001100100000111001101100011111010110100111100001110011001211212221112211222111111221212222212112122211212211211122122112211122211111111111111111111111", "positions_angstrom": [[7.237, 7.012, 13.991], [8.002, 7.991, 6.341], [7.133, 3.147, 7.712], [7.726, 6.708, 9.817], [2.066, 0.864, 12.331], [8.863, 3.274, 5.804], [6.727, 7.056, 5.954], [1.797, 2.548, 8.791], [10.136, 3.848, 14.797], [1.626, 1.999, 14.574], [3.772, 2.785, 13.187], [3.029, 1.208, 6.877], [0.942, 9.097, 11.833], [5.954, 7.22, 14.965], [0.371, 3.027, 19.518], [1.09, 3.508, 15.358], [7.755, 9.486, 5.679], [6.931, 1.698, 5.455], [2.255, 2.323, 13.058], [1.81, 10.284, 11.124], [6.109, 5.636, 8.087], [7.339, 0.576, 7.815], [10.242, 2.99, 10.53], [2.779, 5.827, 8.693], [5.842, 5.8, 6.5], [6.678, 1.872, 8.582], [9.803, 2.257, 8.26], [6.895, 0.259, 6.257], [4.618, 9.292, 9.912], [2.839, 6.213, 11.476], [3.917, 9.109, 15.529], [10.271, 7.116, 8.472], [10.006, 3.238, 6.941], [8.244, 5.24, 15.95], [6.123, 4.116, 13.299], [5.298, 10.439, 6.259], [5.22, 5.522, 10.432], [10.111, 3.119, 12.134], [10.113, 4.796, 7.387], [2.876, 5.554, 7.093], [8.895, 7.682, 9.13], [7.016, 2.073, 10.136], [1.201, 3.418, 12.5], [5.805, 10.033, 10.704], [9.92, 8.457, 11.768], [8.286, 6.79, 18.37], [8.03, 8.326, 7.926], [3.559, 3.781, 10.539], [1.516, 6.285, 6.508], [6.779, 1.565, 12.788], [7.454, 5.907, 17.202], [4.183, 9.732, 8.424], [6.022, 2.366, 15.393], [0.881, 2.665, 6.292], [4.234, 6.1, 6.369], [9.26, 8.787, 10.276], [0.836, 0.552, 10.036], [0.499, 0.172, 16.36], [3.456, 5.37, 10.237], [3.01, 3.944, 6.899], [10.464, 6.344, 7.048], [6.355, 4.455, 5.685], [4.367, 0.51, 7.462], [9.651, 1.648, 12.679], [9.108, 9.421, 12.799], [6.137, 6.483, 9.479], [2.219, 2.569, 7.211], [7.271, 3.165, 6.099], [0.416, 2.044, 9.44], [5.21, 7.809, 9.586], [9.401, 7.14, 6.042], [5.075, 1.674, 8.365], [5.399, 10.151, 18.531], [9.135, 10.09, 24.117], [6.637, 4.734, 17.973], [3.874, 0.205, 15.937], [5.635, 8.626, 22.724], [8.966, 6.074, 20.326], [2.135, 0.849, 22.537], [2.136, 3.374, 22.725], [7.386, 0.883, 24.493], [7.163, 8.91, 18.534], [2.315, 4.521, 14.968], [1.536, 4.256, 19.662], [7.384, 7.507, 23.013], [3.883, 6.134, 24.485], [9.08, 9.76, 18.63], [2.125, 0.488, 20.422], [2.135, 10.091, 24.118], [3.886, 8.942, 24.545], [9.133, 0.843, 22.534], [5.541, 0.662, 20.388], [3.879, 2.481, 17.002], [0.326, 2.174, 20.952], [9.618, 1.836, 18.88], [7.482, 7.324, 20.914], [7.638, 3.231, 19.152], [3.885, 0.884, 24.488], [2.135, 8.624, 22.726], [0.435, 10.022, 20.679], [5.636, 6.1, 22.532], [2.202, 6.09, 20.362], [3.885, 2.259, 23.018], [9.135, 3.369, 22.729], [5.635, 4.843, 24.114], [7.382, 3.693, 24.544], [3.884, 7.51, 23.015], [2.187, 1.102, 16.993], [7.384, 8.941, 24.54], [5.743, 1.26, 17.019], [3.816, 1.977, 20.852], [0.386, 3.69, 24.544], [7.259, 4.802, 20.473], [5.636, 10.092, 24.117], [9.137, 8.62, 22.726], [0.382, 6.132, 24.494], [9.204, 0.414, 20.412], [4.106, 5.042, 19.956], [9.138, 6.093, 22.533], [9.062, 0.654, 17.122], [2.129, 6.098, 22.535], [3.886, 3.693, 24.543], [1.676, 1.945, 18.951], [3.762, 8.579, 18.879], [0.384, 7.504, 23.019], [3.885, 7.3, 20.952], [5.684, 6.17, 20.42], [5.68, 2.192, 18.942], [0.386, 8.94, 24.545], [7.384, 6.134, 24.485], [2.56, 10.262, 18.461], [2.135, 4.842, 24.117], [7.384, 2.256, 23.019], [0.289, 6.812, 20.81], [2.277, 7.284, 18.882], [0.385, 2.255, 23.018], [5.635, 3.376, 22.723], [5.618, 7.598, 19.02], [9.551, 4.167, 19.473], [7.252, 10.147, 16.899], [5.638, 0.85, 22.536], [9.135, 4.841, 24.117], [0.383, 0.881, 24.489], [3.878, 9.928, 20.598], [2.753, 8.694, 14.442], [9.891, 6.914, 12.071], [0.58, 6.79, 14.488], [5.352, 8.732, 14.798], [5.457, 3.322, 11.633], [7.673, 2.164, 17.351], [6.524, 7.097, 16.526], [4.533, 3.886, 15.036], [2.433, 6.66, 13.686], [7.262, 9.981, 20.314], [4.71, 6.15, 14.716], [9.128, 5.977, 13.983], [0.06, 0.167, 14.144], [7.956, 2.79, 14.431], [7.504, 1.99, 20.8], [8.947, 4.145, 12.569], [3.817, 8.282, 16.892], [8.87, 0.948, 15.115], [7.631, 0.311, 11.583], [3.194, 9.574, 10.702], [1.111, 2.945, 16.849], [3.581, 3.246, 19.066]]}, "structure_after_r2SCAN": {"cell_angstrom": [10.5, 10.5, 30.0], "elements": "O Si O O O O O O O O O O O Si Si Si O O Si Si O O O O Si Si O Si Si O Si O Si O O O O Si O Si Si O O O Si O O O O O Si O O O O O O O Si O Si O Si O O Si Si Si Si O O O O Hf O O O Hf O O O Hf O O Hf O O Hf Hf O O Hf O O O O Hf O O O O Hf Hf O Hf O Hf Hf O Hf O O O Hf O O Hf O O Hf O O O Hf Hf O Hf O O O O Hf Hf O O Hf O O O O O Hf O O O O O O Ce O O Dy Ce O O Ce Dy Dy O O O O Ce O O Dy", "tags": "1001100011101111001100100000111001101100011111010110100111100001110011001211212221112211222111111221212222212112122211212211211122122112211122211111111111111111111111", "positions_angstrom": [[6.899, 6.88, 13.697], [8.002, 7.991, 6.341], [7.133, 3.147, 7.712], [7.714, 6.715, 9.827], [2.085, 0.907, 12.214], [8.863, 3.274, 5.804], [6.727, 7.056, 5.954], [1.797, 2.548, 8.791], [9.851, 3.678, 14.634], [1.413, 1.879, 14.495], [3.588, 2.882, 13.197], [3.029, 1.208, 6.877], [0.799, 9.215, 11.867], [5.616, 7.068, 14.673], [-0.035, 2.732, 19.235], [0.767, 3.358, 15.291], [7.755, 9.486, 5.679], [6.931, 1.698, 5.455], [2.112, 2.312, 13.033], [1.753, 10.284, 11.078], [6.109, 5.636, 8.087], [7.339, 0.576, 7.815], [10.265, 3.031, 10.472], [2.779, 5.827, 8.693], [5.842, 5.8, 6.5], [6.678, 1.872, 8.582], [9.803, 2.257, 8.26], [6.895, 0.259, 6.257], [4.558, 9.276, 9.92], [2.752, 6.129, 11.437], [3.564, 8.883, 15.308], [10.271, 7.116, 8.472], [10.006, 3.238, 6.941], [7.869, 4.993, 15.659], [5.997, 4.09, 13.445], [5.298, 10.439, 6.259], [5.192, 5.518, 10.432], [9.963, 3.038, 12.051], [10.113, 4.796, 7.387], [2.876, 5.554, 7.093], [8.895, 7.682, 9.13], [7.0, 2.043, 10.144], [1.023, 3.404, 12.526], [5.691, 10.062, 10.749], [9.859, 8.42, 11.724], [7.875, 6.462, 18.098], [8.03, 8.326, 7.926], [3.573, 3.75, 10.521], [1.516, 6.285, 6.508], [6.655, 1.633, 12.77], [7.046, 5.65, 16.906], [4.183, 9.732, 8.424], [5.563, 2.108, 15.201], [0.881, 2.665, 6.292], [4.234, 6.1, 6.369], [9.24, 8.811, 10.243], [0.805, 0.528, 9.963], [0.159, -0.072, 16.15], [3.437, 5.341, 10.211], [3.01, 3.944, 6.899], [10.464, 6.344, 7.048], [6.355, 4.455, 5.685], [4.367, 0.51, 7.462], [9.585, 1.492, 12.42], [8.934, 9.246, 12.775], [6.119, 6.484, 9.482], [2.219, 2.569, 7.211], [7.271, 3.165, 6.099], [0.415, 2.038, 9.418], [5.204, 7.815, 9.597], [9.401, 7.14, 6.042], [5.075, 1.674, 8.365], [4.997, 9.838, 18.272], [8.719, 9.777, 23.843], [6.153, 4.436, 17.517], [3.537, -0.035, 15.756], [5.219, 8.314, 22.449], [8.56, 5.765, 20.052], [1.719, 0.537, 22.263], [1.72, 3.062, 22.451], [6.97, 0.571, 24.218], [6.758, 8.639, 18.266], [2.013, 4.383, 15.018], [1.131, 3.952, 19.421], [6.968, 7.195, 22.739], [3.468, 5.822, 24.21], [8.666, 9.468, 18.343], [1.729, 0.163, 20.182], [1.72, 9.779, 23.844], [3.47, 8.63, 24.27], [8.717, 0.531, 22.26], [5.142, 0.342, 20.126], [3.452, 2.263, 16.802], [-0.119, 1.872, 20.672], [9.234, 1.523, 18.594], [7.074, 7.006, 20.628], [7.216, 2.936, 18.857], [3.47, 0.571, 24.214], [1.72, 8.312, 22.452], [0.03, 9.714, 20.393], [5.22, 5.788, 22.258], [1.777, 5.806, 20.076], [3.469, 1.946, 22.743], [8.719, 3.057, 22.454], [5.219, 4.531, 23.839], [6.966, 3.381, 24.269], [3.468, 7.198, 22.741], [1.813, 0.87, 16.812], [6.968, 8.629, 24.266], [5.314, 0.94, 16.747], [3.442, 1.659, 20.588], [-0.03, 3.378, 24.269], [6.796, 4.509, 20.076], [5.22, 9.78, 23.843], [8.721, 8.308, 22.451], [-0.034, 5.819, 24.219], [8.811, 0.12, 20.146], [3.692, 4.8, 19.622], [8.723, 5.781, 22.258], [8.698, 0.386, 16.846], [1.714, 5.786, 22.26], [3.47, 3.381, 24.269], [1.299, 1.636, 18.74], [3.357, 8.269, 18.618], [-0.031, 7.192, 22.744], [3.46, 7.017, 20.662], [5.253, 5.914, 20.16], [5.328, 1.872, 18.638], [-0.03, 8.628, 24.27], [6.969, 5.822, 24.21], [2.194, 9.97, 18.209], [1.719, 4.53, 23.842], [6.968, 1.944, 22.744], [-0.131, 6.51, 20.52], [1.856, 6.99, 18.584], [-0.03, 1.943, 22.743], [5.219, 3.064, 22.448], [5.224, 7.303, 18.73], [9.138, 3.861, 19.194], [6.851, 9.937, 16.629], [5.222, 0.538, 22.262], [8.719, 4.529, 23.843], [-0.033, 0.569, 24.214], [3.487, 9.611, 20.35], [2.365, 8.511, 14.25], [9.961, 6.865, 11.96], [0.224, 6.508, 14.451], [4.998, 8.575, 14.547], [5.397, 3.343, 11.716], [7.389, 1.995, 16.956], [6.197, 6.899, 16.225], [4.25, 3.811, 15.132], [2.085, 6.432, 13.606], [6.86, 9.676, 20.053], [4.336, 6.036, 14.455], [8.82, 5.831, 13.734], [-0.113, 0.053, 13.97], [7.603, 2.748, 14.678], [7.112, 1.702, 20.499], [8.742, 4.038, 12.382], [3.474, 7.988, 16.62], [8.598, 0.789, 14.846], [7.53, 0.312, 11.651], [3.09, 9.486, 10.661], [0.644, 2.704, 16.741], [3.19, 2.953, 18.876]]}, "notes_on_the_results": {"known_limit": "Where our DFT code holds a lanthanide's 4f shell in the core, it uses pslibrary's PAW files with an added f projector. That projector was set by agreement with VASP, so a repeat in VASP isn't wholly independent. "}, "run_times": ["melt and quench of 2 cells with the learned potential PET-MAD, 64 runs (166 atoms): 2,069 to 6,482 s each on 4 vCPUs (AMD EPYC, Intel Xeon).", "r²SCAN relaxation in our DFT code, 128 runs (166 atoms): 449 to 12,205 s each on 16 vCPUs (AMD EPYC, Intel Xeon).", "HSE06 single point in our DFT code, 3 runs (166 atoms): 586 to 864 s each on 16 vCPUs (AMD EPYC, Intel Xeon)."]}